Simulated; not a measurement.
{"material": "amorphous Ga₁O₁.₂₉N₀.₁₄ on monolayer MoTe₂", "family": "amorphous insulators on monolayer channels", "design": {"channel": "MoTe2", "host": "Ga", "guest": null, "share": 0.5, "nitrogen": 0.1}, "what": "one periodic stack of amorphous Ga₁O₁.₂₉N₀.₁₄ and monolayer MoTe₂, with two interfaces", "formula": "Ga70Mo12H8N10O94Te24", "method": "A stack is periodic, with one perfect trigonal prismatic sheet of 12 formula units between the two faces of a film of the insulator. The film was melted and quenched alone by the learned potential PET-MAD, with every mass set to 25 u, and four hydrogens on each face, which extra anions balance (two H₂O in an oxide). Restraints kept it within 21 Å, the anions apart, and each hydrogen on an anion near its face. That potential, with D3's dispersion, laid the sheet on the film and set the stack's height. Then r²SCAN+rVV10 relaxed its atoms for up to about eight steps at Γ, and r²SCAN at one other k-point lined up the sheet and the film's middle by the potentials at their atoms. The insulator's edges are medians over 6 cells of the glass alone, which PET-MAD quenched and r²SCAN relaxed. They are from PBE0 with 1/ε∞ of exact exchange, in one snapshot of PET-MAD's zero-point and 300 K vibrations. The sheet is cut from the 2H crystal, as r²SCAN+rVV10 relaxes that. Its edges are the free sheet's in HSE06, each moved as spin–orbit coupling moves r²SCAN's. The code is our DFT code, but for the crystal, the spin–orbit shifts and the glass's ε∞, which are VASP's.", "check_against_measurements": {"summary": "This method failed its check, against 20 barriers for holes by photoemission on MoS₂ and WS₂ of one or more layers. A change of insulator was 1.31 eV off (root mean square), where 0.5 was allowed and predicting no change gives 1.28. The values were 1.0 eV off, and the worst, one each of TiO₂ and ZnO, 2.5 eV. Three changes of channel on silica were 0.95 eV off, against 0.57. Six conduction edges by internal photoemission were from 0.4 eV too low to 1.4 eV too high. These figures are from before hydrogen was tethered to the anions in the melt. The channel's gap, which the barrier for electrons subtracts, is unchecked, as are the density, the permittivity and the bonds.", "properties": {}}, "caveats": ["The barriers rest on the dipoles of the film's faces, which the potential and the assumed amount of hydrogen set, and the standard errors leave that out. The potential feels no long-range field, and nothing keeps a film unpolarised. So a stack's barriers are for the film's middle, between faces whose own can differ by 2 eV. An insulator that is grown on a sheet may meet it quite differently, and its screening of the sheet's gap isn't included.", "A stack has a gap if r²SCAN gives it over 0.3 eV at its one k-point. The others are averaged in, and the mean is unsound if they are the majority.", "By our own rule, a cell is partly crystallised if its cations' strongest Bragg peak is over half a perfect crystal's. Glassy ones have 0.15 to 0.4 of it, and some lie between.", "The hybrid's gaps of these glasses can miss those of real films by about 2 eV either way. Silica's is 9.9 eV against a measured 8.9 (Afanas'ev and Stesmans, 2000).", "The quick quench leaves defects in some films, such as molecules of water, or silicon with under four anions."], "this_stack": {"electron_barrier_ev": -0.462, "hole_barrier_ev": 3.381, "r2scan_gap_at_one_k_point_ev": 1.002}, "mean_of_all_stacks": {"electron_barrier_ev": -0.488, "hole_barrier_ev": 3.404, "percent_with_a_gap": 93.75}, "partly_crystallised": false, "strongest_bragg_peak_of_the_cations": 0.167, "closest_pair_across_without_hydrogen": {"atoms": "Te–O", "angstrom": 2.9}, "hydrogens_on_no_anion": 0, "oxygens_with_two_or_more_hydrogens": 0, "quench_ps": 15.9, "structure_from_learned_potential": {"lattice_angstrom": [[12.271, 0.0, 0.0], [-6.135, 10.627, 0.0], [0.0, 0.0, 25.709]], "sites_fractional": [["Mo", 0.1964, 0.732, 0.0537], ["Te", 0.8606, 0.3989, 0.9828], ["Te", 0.8644, 0.4001, 0.1229], ["Mo", 0.3623, 0.0647, 0.0543], ["Te", 0.0301, 0.7319, 0.9841], ["Te", 0.029, 0.7319, 0.1237], ["Mo", 0.1973, 0.232, 0.0525], ["Te", 0.8619, 0.9009, 0.9857], ["Te", 0.862, 0.898, 0.1236], ["Mo", 0.3622, 0.5655, 0.0529], ["Te", 0.0285, 0.231, 0.9832], ["Te", 0.0324, 0.2369, 0.1204], ["Mo", 0.5288, 0.8976, 0.0542], ["Te", 0.1973, 0.5675, 0.9821], ["Te", 0.1949, 0.564, 0.1226], ["Mo", 0.5288, 0.3977, 0.0545], ["Te", 0.196, 0.0632, 0.9835], ["Te", 0.1946, 0.0654, 0.1239], ["Mo", 0.6944, 0.7314, 0.054], ["Te", 0.3643, 0.3989, 0.9833], ["Te", 0.3615, 0.3987, 0.1232], ["Mo", 0.8622, 0.0665, 0.0546], ["Te", 0.5288, 0.7317, 0.9832], ["Te", 0.5281, 0.7305, 0.1238], ["Mo", 0.6961, 0.2326, 0.0539], ["Te", 0.3632, 0.8985, 0.984], ["Te", 0.3617, 0.8976, 0.1243], ["Mo", 0.8626, 0.5657, 0.0535], ["Te", 0.5287, 0.2313, 0.9844], ["Te", 0.5295, 0.2315, 0.1242], ["Mo", 0.0291, 0.8984, 0.0538], ["Te", 0.694, 0.5637, 0.9846], ["Te", 0.6966, 0.5657, 0.1239], ["Mo", 0.0299, 0.4017, 0.0515], ["Te", 0.6955, 0.0648, 0.9844], ["Te", 0.6961, 0.0659, 0.1241], ["Ga", 0.9929, 0.5462, 0.4516], ["O", 0.0106, 0.374, 0.2247], ["O", 0.1906, 0.9973, 0.7511], ["O", 0.9584, 0.0953, 0.2155], ["O", 0.312, 0.8528, 0.4149], ["Ga", 0.6236, 0.9194, 0.7144], ["O", 0.7364, 0.8133, 0.2529], ["Ga", 0.8892, 0.6854, 0.5159], ["O", 0.2243, 0.4207, 0.8155], ["O", 0.6053, 0.2122, 0.2834], ["O", 0.4644, 0.0691, 0.6077], ["O", 0.6165, 0.8418, 0.65], ["O", 0.487, 0.8632, 0.5565], ["O", 0.5526, 0.6102, 0.336], ["O", 0.6822, 0.4512, 0.3475], ["Ga", 0.2002, 0.9103, 0.8113], ["O", 0.0903, 0.488, 0.327], ["Ga", 0.5352, 0.1236, 0.542], ["Ga", 0.4513, 0.5501, 0.5681], ["O", 0.8194, 0.8058, 0.6217], ["O", 0.2142, 0.9997, 0.454], ["O", 0.8499, 0.7169, 0.3249], ["Ga", 0.0345, 0.6037, 0.7849], ["O", 0.1836, 0.3162, 0.6187], ["O", 0.9925, 0.6698, 0.5677], ["O", 0.15, 0.5631, 0.4299], ["Ga", 0.0138, 0.2191, 0.5998], ["Ga", 0.0458, 0.5165, 0.2582], ["O", 0.7762, 0.9656, 0.5546], ["O", 0.1919, 0.6449, 0.7538], ["N", 0.6575, 0.8404, 0.8497], ["Ga", 0.0486, 0.3247, 0.7932], ["O", 0.896, 0.5238, 0.3925], ["O", 0.3422, 0.8898, 0.687], ["O", 0.0183, 0.0714, 0.6136], ["Ga", 0.478, 0.4258, 0.6767], ["O", 0.7361, 0.0951, 0.4539], ["Ga", 0.4987, 0.2056, 0.6494], ["Ga", 0.9278, 0.6236, 0.3356], ["O", 0.5053, 0.7704, 0.7458], ["O", 0.583, 0.7003, 0.5354], ["Ga", 0.4972, 0.7002, 0.3858], ["O", 0.4066, 0.5863, 0.4392], ["N", 0.5879, 0.0241, 0.3695], ["Ga", 0.7289, 0.209, 0.7688], ["O", 0.2853, 0.1249, 0.2745], ["O", 0.6713, 0.3076, 0.6477], ["O", 0.6778, 0.2927, 0.4374], ["O", 0.5923, 0.4958, 0.4301], ["Ga", 0.0408, 0.2504, 0.2455], ["Ga", 0.0001, 0.1125, 0.3719], ["O", 0.5112, 0.5699, 0.8105], ["O", 0.171, 0.0405, 0.8423], ["Ga", 0.418, 0.8949, 0.3566], ["O", 0.8281, 0.3474, 0.7247], ["Ga", 0.9111, 0.9369, 0.5732], ["O", 0.5399, 0.2724, 0.5357], ["Ga", 0.5125, 0.2757, 0.7701], ["Ga", 0.3506, 0.7181, 0.587], ["O", 0.9161, 0.9532, 0.8308], ["O", 0.1003, 0.8929, 0.276], ["O", 0.5297, 0.8331, 0.4407], ["O", 0.8643, 0.1923, 0.7951], ["O", 0.8639, 0.7509, 0.903], ["O", 0.6064, 0.0518, 0.7355], ["Ga", 0.7741, 0.335, 0.4987], ["N", 0.7164, 0.1969, 0.5462], ["Ga", 0.1998, 0.6311, 0.3646], ["O", 0.4548, 0.4521, 0.5155], ["Ga", 0.1535, 0.7532, 0.5385], ["Ga", 0.7981, 0.839, 0.6905], ["O", 0.888, 0.5762, 0.7497], ["O", 0.7941, 0.9686, 0.7276], ["O", 0.0227, 0.8666, 0.396], ["Ga", 0.7814, 0.7998, 0.8579], ["O", 0.4818, 0.0376, 0.4802], ["O", 0.3643, 0.277, 0.7935], ["Ga", 0.6207, 0.842, 0.5762], ["Ga", 0.3655, 0.431, 0.7863], ["O", 0.7304, 0.5985, 0.5482], ["Ga", 0.3469, 0.4104, 0.4418], ["O", 0.0515, 0.5432, 0.6585], ["O", 0.3422, 0.2609, 0.4573], ["O", 0.4057, 0.2817, 0.6348], ["O", 0.8119, 0.2808, 0.3345], ["O", 0.9423, 0.8536, 0.7208], ["O", 0.089, 0.7591, 0.6832], ["O", 0.4286, 0.1378, 0.3799], ["O", 0.7964, 0.7128, 0.4595], ["Ga", 0.978, 0.636, 0.6386], ["N", 0.9037, 0.253, 0.636], ["Ga", 0.3006, 0.935, 0.6202], ["Ga", 0.2736, 0.5752, 0.482], ["Ga", 0.4234, 0.8654, 0.4795], ["Ga", 0.9775, 0.3307, 0.3514], ["Ga", 0.1628, 0.0035, 0.5224], ["O", 0.4516, 0.1529, 0.7173], ["Ga", 0.926, 0.7385, 0.773], ["Ga", 0.2238, 0.7056, 0.6854], ["N", 0.9837, 0.892, 0.5186], ["Ga", 0.6883, 0.9594, 0.4118], ["O", 0.1701, 0.1413, 0.3655], ["O", 0.9247, 0.9802, 0.3209], ["Ga", 0.7076, 0.7429, 0.3167], ["O", 0.0016, 0.2164, 0.3149], ["Ga", 0.7568, 0.4488, 0.7062], ["N", 0.3743, 0.4746, 0.7145], ["Ga", 0.1041, 0.9131, 0.6941], ["Ga", 0.5248, 0.4531, 0.3541], ["O", 0.3641, 0.9556, 0.8062], ["Ga", 0.2125, 0.3576, 0.6891], ["Ga", 0.7413, 0.3724, 0.3057], ["O", 0.0588, 0.7177, 0.4723], ["O", 0.3493, 0.6681, 0.6561], ["Ga", 0.5639, 0.1288, 0.4196], ["O", 0.2179, 0.3149, 0.258], ["O", 0.8857, 0.0, 0.4228], ["O", 0.2283, 0.7559, 0.6062], ["Ga", 0.4361, 0.155, 0.3054], ["O", 0.1971, 0.0035, 0.6383], ["Ga", 0.401, 0.2807, 0.5258], ["O", 0.3481, 0.3923, 0.3699], ["Ga", 0.7091, 0.6269, 0.6159], ["Ga", 0.7636, 0.2499, 0.6145], ["O", 0.6606, 0.6906, 0.7116], ["Ga", 0.7946, 0.1044, 0.5185], ["Ga", 0.9927, 0.8794, 0.326], ["N", 0.5354, 0.5654, 0.6302], ["Ga", 0.6327, 0.6027, 0.4911], ["Ga", 0.8443, 0.9785, 0.2584], ["O", 0.628, 0.2518, 0.8038], ["O", 0.8075, 0.57, 0.6512], ["Ga", 0.1544, 0.8414, 0.4197], ["O", 0.3711, 0.7212, 0.3479], ["Ga", 0.2118, 0.1665, 0.6279], ["O", 0.0028, 0.2547, 0.4082], ["Ga", 0.0378, 0.3098, 0.4748], ["O", 0.3612, 0.685, 0.8493], ["Ga", 0.7247, 0.4626, 0.4198], ["Ga", 0.1978, 0.8214, 0.2817], ["Ga", 0.8938, 0.0574, 0.7841], ["O", 0.2478, 0.9252, 0.5472], ["O", 0.4545, 0.3221, 0.3051], ["O", 0.729, 0.0488, 0.2638], ["O", 0.2775, 0.7249, 0.5066], ["O", 0.0479, 0.4752, 0.8206], ["O", 0.3168, 0.5704, 0.5546], ["Ga", 0.5078, 0.7283, 0.8172], ["Ga", 0.6382, 0.5843, 0.7663], ["O", 0.8906, 0.512, 0.2791], ["O", 0.6654, 0.8286, 0.3678], ["N", 0.1682, 0.6822, 0.2425], ["Ga", 0.2881, 0.1342, 0.4108], ["O", 0.2463, 0.1611, 0.5539], ["Ga", 0.2286, 0.5764, 0.8133], ["Ga", 0.4269, 0.9979, 0.7418], ["N", 0.0544, 0.7538, 0.8168], ["O", 0.1971, 0.199, 0.7013], ["Ga", 0.9175, 0.8803, 0.4482], ["O", 0.7744, 0.6915, 0.8047], ["O", 0.3597, 0.9477, 0.3009], ["O", 0.2075, 0.3986, 0.4794], ["O", 0.1125, 0.7258, 0.3498], ["O", 0.9701, 0.1941, 0.5278], ["O", 0.0867, 0.3699, 0.7231], ["O", 0.065, 0.1752, 0.7893], ["Ga", 0.2813, 0.2657, 0.3153], ["O", 0.8242, 0.5059, 0.4851], ["Ga", 0.6785, 0.1224, 0.3135], ["Ga", 0.1997, 0.1469, 0.7713], ["O", 0.95, 0.3953, 0.4865], ["N", 0.5989, 0.4314, 0.7302], ["Ga", 0.4848, 0.6568, 0.6867], ["Ga", 0.9702, 0.3825, 0.6838], ["H", 0.2667, 0.317, 0.2281], ["H", 0.2503, 0.685, 0.2337], ["H", 0.7234, 0.0755, 0.2288], ["H", 0.212, 0.0377, 0.2742], ["H", 0.6444, 0.8856, 0.8799], ["H", 0.0049, 0.9872, 0.841], ["H", 0.2174, 0.0853, 0.8728], ["H", 0.9185, 0.733, 0.8814]]}, "structure_after_r2scan": {"lattice_angstrom": [[12.271, 0.0, 0.0], [-6.135, 10.627, 0.0], [0.0, 0.0, 25.709]], "sites_fractional": [["Mo", 0.196, 0.7488, 0.0542], ["Te", 0.858, 0.416, 0.9821], ["Te", 0.8613, 0.4174, 0.1228], ["Mo", 0.3596, 0.0809, 0.054], ["Te", 0.0302, 0.749, 0.9848], ["Te", 0.0265, 0.7488, 0.1233], ["Mo", 0.1954, 0.2487, 0.0517], ["Te", 0.8588, 0.9172, 0.9843], ["Te", 0.8574, 0.9134, 0.1224], ["Mo", 0.3588, 0.5807, 0.0525], ["Te", 0.0262, 0.2488, 0.9824], ["Te", 0.0296, 0.2521, 0.1197], ["Mo", 0.5262, 0.9158, 0.054], ["Te", 0.1941, 0.5839, 0.982], ["Te", 0.1928, 0.5792, 0.1224], ["Mo", 0.5259, 0.4145, 0.0539], ["Te", 0.194, 0.0804, 0.9832], ["Te", 0.1922, 0.0823, 0.1234], ["Mo", 0.6913, 0.7466, 0.0528], ["Te", 0.362, 0.4158, 0.9822], ["Te", 0.3588, 0.4142, 0.1228], ["Mo", 0.8592, 0.0827, 0.0534], ["Te", 0.5252, 0.7491, 0.9834], ["Te", 0.5253, 0.7469, 0.1231], ["Mo", 0.6939, 0.2496, 0.0535], ["Te", 0.3604, 0.9152, 0.9836], ["Te", 0.3601, 0.9154, 0.1247], ["Mo", 0.8589, 0.5821, 0.0529], ["Te", 0.526, 0.2479, 0.9839], ["Te", 0.5266, 0.2483, 0.1239], ["Mo", 0.0262, 0.9155, 0.0531], ["Te", 0.6906, 0.5793, 0.9832], ["Te", 0.6932, 0.5821, 0.1236], ["Mo", 0.0263, 0.4178, 0.0516], ["Te", 0.6924, 0.082, 0.9836], ["Te", 0.6944, 0.0833, 0.1236], ["Ga", 0.9939, 0.5427, 0.4513], ["O", 0.0006, 0.3671, 0.2273], ["O", 0.1925, 0.9933, 0.7513], ["O", 0.963, 0.0925, 0.2157], ["O", 0.3134, 0.8532, 0.4153], ["Ga", 0.6243, 0.9144, 0.7136], ["O", 0.7344, 0.8099, 0.2537], ["Ga", 0.89, 0.6812, 0.5161], ["O", 0.2266, 0.417, 0.8149], ["O", 0.6044, 0.2082, 0.2839], ["O", 0.4649, 0.0643, 0.6076], ["O", 0.6152, 0.8372, 0.6491], ["O", 0.4878, 0.8604, 0.5562], ["O", 0.5532, 0.6067, 0.3376], ["O", 0.6801, 0.4443, 0.3486], ["Ga", 0.2029, 0.9076, 0.812], ["O", 0.0869, 0.4835, 0.3279], ["Ga", 0.5371, 0.1194, 0.5421], ["Ga", 0.4502, 0.5451, 0.5686], ["O", 0.82, 0.8022, 0.622], ["O", 0.2137, 0.996, 0.4538], ["O", 0.8488, 0.7135, 0.3255], ["Ga", 0.0358, 0.6, 0.7859], ["O", 0.1847, 0.3122, 0.6193], ["O", 0.993, 0.666, 0.5683], ["O", 0.1517, 0.5625, 0.4295], ["Ga", 0.0158, 0.2164, 0.5998], ["Ga", 0.044, 0.5128, 0.2586], ["O", 0.7769, 0.9611, 0.5544], ["O", 0.1921, 0.6403, 0.7533], ["N", 0.6635, 0.8426, 0.8462], ["Ga", 0.0504, 0.3203, 0.7942], ["O", 0.8955, 0.5222, 0.3934], ["O", 0.3429, 0.8855, 0.6868], ["O", 0.0186, 0.0678, 0.6139], ["Ga", 0.4791, 0.4215, 0.6769], ["O", 0.7374, 0.0911, 0.4545], ["Ga", 0.4996, 0.2017, 0.6488], ["Ga", 0.9271, 0.6211, 0.3361], ["O", 0.5072, 0.7653, 0.7447], ["O", 0.5821, 0.6951, 0.5356], ["Ga", 0.4976, 0.6968, 0.3864], ["O", 0.407, 0.5821, 0.4395], ["N", 0.5877, 0.0217, 0.3698], ["Ga", 0.7293, 0.203, 0.7687], ["O", 0.2839, 0.1224, 0.2748], ["O", 0.6718, 0.304, 0.6474], ["O", 0.6776, 0.2889, 0.4381], ["O", 0.5936, 0.4929, 0.4318], ["Ga", 0.0397, 0.2478, 0.2444], ["Ga", 0.9999, 0.1093, 0.3714], ["O", 0.5132, 0.5674, 0.8095], ["O", 0.1746, 0.0386, 0.8418], ["Ga", 0.4185, 0.8919, 0.3566], ["O", 0.8275, 0.3417, 0.7244], ["Ga", 0.9115, 0.9328, 0.5737], ["O", 0.5392, 0.2673, 0.5371], ["Ga", 0.5132, 0.2712, 0.7698], ["Ga", 0.3523, 0.7155, 0.5869], ["O", 0.9194, 0.9459, 0.8268], ["O", 0.1011, 0.893, 0.2779], ["O", 0.5286, 0.8293, 0.4412], ["O", 0.865, 0.1877, 0.7946], ["O", 0.8734, 0.7606, 0.903], ["O", 0.6071, 0.0465, 0.7353], ["Ga", 0.7755, 0.3308, 0.4988], ["N", 0.7181, 0.193, 0.5464], ["Ga", 0.1994, 0.6273, 0.363], ["O", 0.4541, 0.4468, 0.5164], ["Ga", 0.1535, 0.7491, 0.5387], ["Ga", 0.8009, 0.8353, 0.6911], ["O", 0.8892, 0.5721, 0.7505], ["O", 0.7954, 0.9654, 0.7265], ["O", 0.0215, 0.8625, 0.3966], ["Ga", 0.7842, 0.7984, 0.8579], ["O", 0.4829, 0.0353, 0.4801], ["O", 0.3664, 0.2736, 0.793], ["Ga", 0.621, 0.8378, 0.5758], ["Ga", 0.3679, 0.4275, 0.7865], ["O", 0.7314, 0.5958, 0.5489], ["Ga", 0.3486, 0.4065, 0.4428], ["O", 0.0512, 0.5378, 0.658], ["O", 0.3394, 0.2549, 0.4588], ["O", 0.4058, 0.2775, 0.6348], ["O", 0.8095, 0.2761, 0.3357], ["O", 0.9436, 0.8478, 0.7209], ["O", 0.0907, 0.7547, 0.6829], ["O", 0.4297, 0.1389, 0.38], ["O", 0.797, 0.7105, 0.4605], ["Ga", 0.9779, 0.6311, 0.639], ["N", 0.9052, 0.2502, 0.6356], ["Ga", 0.3012, 0.9307, 0.6202], ["Ga", 0.2743, 0.5723, 0.4813], ["Ga", 0.4213, 0.8624, 0.4787], ["Ga", 0.9756, 0.3257, 0.3509], ["Ga", 0.1633, 0.9997, 0.5222], ["O", 0.4529, 0.149, 0.7167], ["Ga", 0.9268, 0.7349, 0.7744], ["Ga", 0.2245, 0.7014, 0.6854], ["N", 0.9843, 0.8882, 0.5192], ["Ga", 0.6857, 0.9562, 0.412], ["O", 0.17, 0.1382, 0.3653], ["O", 0.921, 0.9758, 0.3212], ["Ga", 0.7068, 0.7405, 0.3172], ["O", 0.001, 0.2126, 0.3145], ["Ga", 0.7582, 0.4454, 0.7073], ["N", 0.3752, 0.4702, 0.7144], ["Ga", 0.1054, 0.9079, 0.6948], ["Ga", 0.525, 0.4485, 0.3536], ["O", 0.3668, 0.9534, 0.8057], ["Ga", 0.2128, 0.3529, 0.6899], ["Ga", 0.7406, 0.3682, 0.3055], ["O", 0.0587, 0.7142, 0.4726], ["O", 0.3496, 0.6638, 0.6558], ["Ga", 0.5617, 0.1266, 0.4189], ["O", 0.2173, 0.3177, 0.2596], ["O", 0.8884, 0.9984, 0.4236], ["O", 0.2295, 0.752, 0.606], ["Ga", 0.4351, 0.1516, 0.3047], ["O", 0.1981, 0.9991, 0.639], ["Ga", 0.4006, 0.276, 0.5268], ["O", 0.3506, 0.3851, 0.3713], ["Ga", 0.7095, 0.6232, 0.6168], ["Ga", 0.7647, 0.2471, 0.6147], ["O", 0.6638, 0.6857, 0.7107], ["Ga", 0.7963, 0.1007, 0.5187], ["Ga", 0.9904, 0.8768, 0.3268], ["N", 0.5355, 0.561, 0.6303], ["Ga", 0.6341, 0.5998, 0.4917], ["Ga", 0.8453, 0.9747, 0.2567], ["O", 0.629, 0.247, 0.8029], ["O", 0.8077, 0.5657, 0.6517], ["Ga", 0.1533, 0.837, 0.4195], ["O", 0.372, 0.7187, 0.3492], ["Ga", 0.2116, 0.1611, 0.6288], ["O", 0.0028, 0.2512, 0.408], ["Ga", 0.0384, 0.3057, 0.4744], ["O", 0.3638, 0.6833, 0.8473], ["Ga", 0.7246, 0.4585, 0.4205], ["Ga", 0.1981, 0.8215, 0.2832], ["Ga", 0.8945, 0.0534, 0.7838], ["O", 0.2476, 0.9211, 0.5473], ["O", 0.4551, 0.3201, 0.3037], ["O", 0.7309, 0.0472, 0.2632], ["O", 0.2776, 0.7216, 0.5066], ["O", 0.05, 0.4709, 0.8204], ["O", 0.3173, 0.5675, 0.5543], ["Ga", 0.511, 0.7259, 0.8165], ["Ga", 0.6406, 0.5808, 0.7662], ["O", 0.8891, 0.5086, 0.2805], ["O", 0.6654, 0.8261, 0.3686], ["N", 0.1716, 0.6779, 0.2501], ["Ga", 0.2873, 0.1316, 0.4107], ["O", 0.2459, 0.1559, 0.5548], ["Ga", 0.2303, 0.5719, 0.8127], ["Ga", 0.4281, 0.9941, 0.7413], ["N", 0.0575, 0.7512, 0.8164], ["O", 0.1981, 0.1948, 0.702], ["Ga", 0.9184, 0.8778, 0.4488], ["O", 0.7748, 0.6863, 0.8056], ["O", 0.3597, 0.9485, 0.3025], ["O", 0.2078, 0.3956, 0.4792], ["O", 0.1119, 0.7233, 0.3511], ["O", 0.9718, 0.1911, 0.5279], ["O", 0.0865, 0.3643, 0.7237], ["O", 0.0661, 0.1713, 0.7894], ["Ga", 0.2812, 0.2621, 0.3142], ["O", 0.8247, 0.5017, 0.486], ["Ga", 0.6782, 0.1184, 0.313], ["Ga", 0.201, 0.1421, 0.7725], ["O", 0.9509, 0.3913, 0.486], ["N", 0.5998, 0.4272, 0.7302], ["Ga", 0.4843, 0.6512, 0.6865], ["Ga", 0.9708, 0.3782, 0.6845], ["H", 0.2736, 0.3415, 0.2299], ["H", 0.2372, 0.6889, 0.2234], ["H", 0.7247, 0.0749, 0.2283], ["H", 0.2093, 0.0357, 0.2741], ["H", 0.649, 0.8866, 0.8767], ["H", 0.0067, 0.9822, 0.8392], ["H", 0.2115, 0.0797, 0.8745], ["H", 0.9273, 0.7394, 0.8826]]}, "definitions": "The barrier for holes is the channel's valence edge less the insulator's, and that for electrons is the insulator's conduction edge less the channel's. By our own rule, the glass's valence edge passes over one filled level for every 20 anions, which in oxides usually puts it 0.2 to 0.7 eV under the highest, and with nitrogen can put it further. Its conduction edge passes over up to as many empty levels that are spread over fewer than ten atoms.", "run_times": ["r²SCAN and HSE06 on the channel in our DFT code, 2 runs (3 to 12 atoms): 17 to 235 s each on 16 vCPUs (AMD EPYC, Intel Xeon).", "melt, quench and vibrations of the glass with PET-MAD, 6 runs (124 atoms): 2,705 to 3,780 s each on 4 vCPUs (AMD EPYC).", "r²SCAN relaxation of the glass in our DFT code, 6 runs (124 atoms): 162 to 2,187 s each on 16 vCPUs (AMD EPYC, Intel Xeon).", "levels of the glass in our DFT code, once with HSE06 and twice with dielectric-dependent PBE0, 6 runs (124 atoms): 413 to 1,172 s each on 16 vCPUs (AMD EPYC, Intel Xeon).", "melt and quench of the film with PET-MAD, 16 runs (182 atoms): 3,112 to 6,368 s each on 4 vCPUs (AMD EPYC).", "relaxation of the sheet on the film with PET-MAD and D3, 16 runs (218 atoms): 325 to 1,156 s each on 4 vCPUs (AMD EPYC, Intel Xeon).", "r²SCAN+rVV10 relaxation of the stack in our DFT code, 16 runs (218 atoms): 138 to 274 s each on 16 vCPUs (AMD EPYC, Intel Xeon)."]}